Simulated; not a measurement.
{"formula": "Eu4Bi2O", "space_group": "I4/mmm", "property": "magnetic moments under pressure", "method": {"name": "r²SCAN+rVV10, from cells of slightly less and more volume with the shape and atoms relaxed, at 0 K", "program": "dft", "known_error": "In our tests of r²SCAN on three strongly magnetic metals, the net moment's fall with pressure was within 12% of the measured one in two of them, but three times too small in YFe₂, and in 29 crystals whose d ln m/d ln V was 1 or more, another meta-GGA found no magnetic order in half, and typically differed by a factor of two in the rest."}, "notes": ["The values leave out spin–orbit coupling.", "The remaining notes are on the crystal's structure and ground state.", "r²SCAN can make the volume of a compound of divalent Eu 5% too small."], "caution": "The crystal's structure or ground state is in some doubt; see the notes after the results.", "values": {"log_moment_slope_with_log_volume": 0.0, "hydrostatic_bulk_modulus_GPa": 47.6}, "structure": {"cell": {"a": 4.887, "c": 16.964}, "sites": [["Eu", "4c", 0, 0.5, 0], ["Eu", "4e", 0, 0, 0.1639], ["Bi", "4e", 0, 0, 0.3603], ["O", "2a", 0, 0, 0]], "relaxed_in": "r²SCAN+rVV10", "starting_structure": "a calculated one from the Materials Project"}, "ground_state": {"method": "r²SCAN+rVV10", "program": "dft", "energy_above_hull_meV_per_atom": 0, "magnetic_order": "ferromagnetic", "kind_of_order_is_decided_in_this_method": false}, "notes_on_the_results": {"notes": ["With 2% less and more volume (steps of 0.02 in ln V), and the shape and atoms relaxed, in the same magnetic order, the pressure changes by +1.00 and −0.91 GPa, which is a bulk modulus of 47.6 GPa. Each 1% of volume changes a by 0.31% and c by 0.38%.", "The integral of the spin density's size, which is 4.11 μB per atom, changes by −0.01% when squeezed and by +0.01% when stretched, so d ln m/d ln V is 0.00. The net moment doesn't change.", "The remaining notes are on the crystal's structure and ground state.", "The magnetic order is undecided, since the lowest states are too close to rank with confidence.", "r²SCAN puts europium's filled 4f states too high, which often closes a gap, and then makes its magnetic order unreliable. In that functional the crystal's electrons nearly fill whole bands, so the real one may well be a semiconductor.", "Spin–orbit coupling takes the ground state's density of states at the Fermi level from 0.07 to 0.17 per eV per atom.", "r²SCAN+rVV10 can choose the wrong magnetic order in a metal."]}, "run_times": {"this_property": ["r²SCAN+rVV10 relaxation in a fixed cell, 5 runs (7 atoms, 392 k-points, spin-polarised): from 13 s (1 step) to 24 s (3 steps) on 16 vCPUs (AMD EPYC), summing to 91 s."]}}